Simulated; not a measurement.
{"formula": "Na3BiCr2S6", "space_group": "C2/m", "property": "band gap", "method": {"name": "HSE06, without phonons or spin–orbit coupling, but for the values that name the coupling", "program": "dft", "known_error": "In our tests on 44 magnetic insulators of 3d metals, HSE06 missed the measured gap, mostly an edge of absorption, by 0.7 eV on average, and was usually too wide."}, "notes": ["The least direct gap is taken within one spin.", "HSE06's band edges were sought on its k-mesh, at points where the ground state's bands lie at or near their edges, and where its own levels pointed to a narrower gap. So a place that symmetry doesn't fix is usually taken from those bands, and is only rough.", "HSE06 can open a false gap in a magnetic chalcogenide, pnictide or intermetallic compound of V, Cr, Fe, Co or Ni that is really a metal, or make a real gap far too wide: in one of our tests three times the measured one.", "That is with the moments along c, and is only an estimate, since a magnet's band edges may be other states in the two methods.", "Coordinates of k are in the reciprocal axes of the conventional cell.", "The remaining notes are on the crystal's structure and ground state.", "r²SCAN can choose the wrong magnetic order, or give one to a crystal that really has none."], "caution": "The crystal's structure or ground state is in some doubt; see the notes after the results.", "structure": {"cell": {"a": 6.476, "b": 11.235, "c": 6.933, "beta": 108.57}, "sites": [["Na", "2a", 0, 0, 0], ["Na", "4g", 0, 0.3408, 0], ["Bi", "2d", 0, 0.5, 0.5], ["Cr", "4h", 0, 0.1675, 0.5], ["S", "4i", 0.2035, 0, 0.7114], ["S", "8j", 0.2443, 0.1844, 0.2894]], "relaxed_in": "r²SCAN", "starting_structure": "a calculated one from the Alexandria database"}, "values": {"band_gap_eV": 1.83, "gap_type": "indirect", "valence_top_at": "zone-boundary point k = (0, 0, 0.5)", "conduction_bottom_at": "near k = (0.16, 1, 0.36)", "least_direct_gap_eV": 1.94, "least_direct_gap_at": "zone-boundary point k = (0, 0, 0.5)", "band_gap_with_spin_orbit_eV": 1.8}, "ground_state": {"method": "r²SCAN", "program": "dft", "energy_above_hull_meV_per_atom": 53, "band_gap_eV": 1.11, "band_gap_with_spin_orbit_eV": 1.08, "magnetic_order": "ferromagnetic", "kind_of_order_is_decided_in_this_method": false}, "notes_on_the_results": {"notes": ["Both edges belong to the majority spin.", "The gap with spin–orbit coupling is HSE06's, less the 0.03 eV that the coupling takes from the gap in r²SCAN on this structure.", "The remaining notes are on the crystal's structure and ground state.", "The magnetic order is undecided, since the lowest states are too close to rank with confidence.", "The gap depends on the order: in r²SCAN and on the same k-points, another state, with opposed spins and no net moment, has a gap that is 0.26 eV wider."]}, "run_times": {"this_property": ["HSE06 single point with band energies (12 atoms, 36 k-points, bands at 6 k-points, spin-polarised): 60 s on 16 vCPUs (Intel Xeon)."]}}